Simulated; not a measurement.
{"formula": "La2Co2In", "space_group": "Cmmm", "property": "orbital make-up of the electronic states", "method": {"name": "r²SCAN, with Löwdin's projections of the states", "program": "our DFT code", "known_error": "In our tests on 61 crystals, our DFT code and VASP agreed within 0.05 eV on a centre and 1 point on a share nine times in ten, but another choice of orbitals often changes a share by 10 to 60% of itself, and typically moves a centre by 0.1 eV, or by 0.3 for an early metal's d and 0.7 for a metal's p."}, "notes": ["Our DFT code projects the states on free atoms' orbitals, made orthogonal by Löwdin's method, and our own script averages over energy, so counts and shares are approximate.", "A shell's centre is the mean energy of the middle 80% of its filled states, over all its element's atoms, and its marks are the means around their 10% and 90% points. Its count includes its share of the bonds, so a formally empty shell has one too.", "Energies are from the Fermi level, and states are counted down to −12 eV, or −17 for La 5d, In 5s and In 5p. A shell may have gaps between its marks, so its centre is a mean and needn't be a level. Weight in a distant band can pull a mark far out, and the centre too.", "Densities of states are of both spins, and are converged to about 5%, except beside narrow peaks and in dips. Those at the Fermi level are averaged over about 0.1 eV, so beside a steep edge they take in its tail.", "The rest of the states lies in shells that aren't named, such as most elements' outer s, or in no orbital, as between the atoms. Most metals' empty p shells aren't projected on, so their neighbours' counts and shares take in part of that weight.", "The d shell of La is wide enough to take in part of the neighbours' states, so its weight in the filled states and at the Fermi level can be too high.", "The f shell of La is empty in the free atom, so its count is mixed in from other states, and its weight in the filled states and at the Fermi level depends much on the projection.", "These states are calculated without spin–orbit coupling, which would split In 5p.", "The remaining notes are on the crystal's structure and ground state.", "r²SCAN puts the magnetic metals Cr, Fe and Co too low in energy beside many of their compounds, so one that has been made can seem unstable, most of all where that element is among its competing phases.", "r²SCAN can give a metal moments that are too large, or that the real one lacks, and can choose the wrong order."], "caution": "The crystal's structure or ground state is in some doubt; see the notes after the results.", "structure": {"cell": {"a": 3.961, "b": 14.374, "c": 4.223}, "sites": [["La", "4i", 0, 0.1338, 0], ["Co", "4j", 0, 0.2878, 0.5], ["In", "2c", 0.5, 0, 0.5]], "relaxed_in": "r²SCAN", "starting_structure": "a calculated one from the Alexandria database"}, "values": {"filled_shells": {"La 5d": {"electrons_per_atom": 2.3, "centre_eV": -1.93, "lower_mark_eV": -4.7, "upper_mark_eV": -0.4}, "La 4f": {"electrons_per_atom": 0.2, "centre_eV": -1.29, "lower_mark_eV": -3.1, "upper_mark_eV": -0.2}, "Co 3d": {"electrons_per_atom": 7.8, "centre_eV": -2.16, "lower_mark_eV": -3.7, "upper_mark_eV": -0.8}, "In 5s": {"electrons_per_atom": 1.3, "centre_eV": -5.32, "lower_mark_eV": -6.2, "upper_mark_eV": -2.7}, "In 5p": {"electrons_per_atom": 2.1, "centre_eV": -1.5, "lower_mark_eV": -4.0, "upper_mark_eV": -0.3}}, "states_at_the_fermi_level_per_eV_per_atom": 0.47, "mean_states_per_eV_per_atom_in_ranges_from_the_fermi_level": {"−1.5 to 0 eV": 1.07, "−0.3 to 0 eV": 0.61, "0 to 0.3 eV": 0.61, "0 to 1.5 eV": 1.01}, "shares_at_the_fermi_level_percent": {"La 5d": 36, "In 5p": 23, "Co 3d": 22, "La 4f": 5, "In 5s": 1, "the rest": 14}, "states_at_the_fermi_level_per_eV_per_atom_of_its_element": {"La 5d": 0.43, "La 4f": 0.063, "Co 3d": 0.26, "In 5s": 0.025, "In 5p": 0.53}}, "ground_state": {"method": "r²SCAN", "program": "our DFT code", "energy_above_hull_meV_per_atom": 61, "magnetic_order": "antiferromagnetic"}, "notes_on_the_results": {"notes": ["Within 1.5 eV of the Fermi level the density of states, per eV and atom and averaged over about 0.1 eV, is highest (1.70) at the lower end of that range. Within 1.5 eV of the Fermi level it is lowest (0.47) at the Fermi level.", "The remaining notes are on the crystal's structure and ground state.", "Learned potentials relaxed some other structures of this formula and put them higher, and DFT didn't calculate them, so one may still be lower."]}, "run_times": {"this_property": ["Our DFT code, r²SCAN single point with density of states (10 atoms, 405 k-points, 2,312-point k-mesh for the density of states, spin-polarised): 66 s on 16 vCPUs (AMD EPYC)."]}}